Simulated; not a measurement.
{"pair": "P–Se", "atomic_numbers": [15, 34], "series": ["Short-range repulsion between P and another atom", "Short-range repulsion between Se and another atom"], "about": "The energy of two neutral atoms as they're pushed together, over that of the separate atoms in the same method. It sets how an ion scatters and slows in plasma etching, sputtering and implantation. Each value is that of the lowest electronic state found with the nuclei at rest. A real collision can be too fast to stay in that state, and can eject electrons, and in a solid the neighbours change the last few eV.", "method": "All-electron calculations in PySCF, spin-unrestricted, with scalar relativity (spin-free X2C), Gaussian nuclei, density fitting and no spin–orbit coupling. The basis is Dyall's uncontracted all-electron triple-zeta one, to which we added even-tempered diffuse functions, and d and f functions in its gaps. It has no counterpoise correction. Of the functionals, r²SCAN is the main one, and only ωB97M-V has a term for dispersion.", "search": "At each distance r²SCAN searched the spins and the numbers of filled σ, π, δ and φ orbitals, in the like double-zeta basis, with real orbitals and the symmetry C2v. It moved one electron at a time, tried the neighbouring distances' configurations and orbitals, and tried opposite spins on the two atoms. The other methods ranked up to twelve of its configurations within 2 eV of its lowest, in that basis. Its own lowest few and each of theirs were then run in the triple-zeta basis, where each method gives its lowest. They all start from r²SCAN's orbitals, so they can miss a state that it puts higher or lacks, as where Hartree–Fock would part the two spins further, or slide into another of the same symmetry. No solution's stability was tested, so one may be a saddle point, and too high. For each free atom, up to eight within 2 eV were run in every method. A d-block atom was also run from every high-spin filling of its s and d orbitals, and of their hybrids. Under about 100 eV, Hartree–Fock then made a like search of its own for the pair, and gives the lower of its two results. MP2 and CCSD(T) weren't run on that search's states.", "correlated_methods": "CCSD(T) is unrestricted MP2 in the triple-zeta basis, plus the difference between CCSD(T) and MP2 in the double-zeta one, without its highest empty orbitals. For the pair it's the lowest over the configurations that are lowest in r²SCAN, ωB97M-V or MP2. A run with an amplitude over 0.6 has broken down, and isn't counted, for the pair or for an atom. CCSD(T) also needs the same Hartree–Fock determinant in both bases. So under 100 eV it isn't given where a jump in the difference between their MP2 correlation energies suggests otherwise, as at about 0.2% of points. MP2 and CCSD(T) correlate the outer 21 of the 49 electrons, and are given only at distances where a gap still lies between those and the rest. In MP2 tests of four heavy pairs that freeze shallow shells, that raised the repulsion by up to 4% at 20 to 110 eV, and by up to 16% at a few eV.", "formulas": "ZBL, Kr–C and Molière aren't calculations of this pair. They're the general screened Coulomb formulas that simulators of sputtering and implantation use, with the last two on Firsov's screening length, as in SDTrimSP's manual (Mutzke et al., report IPP 2019-02).", "numerical_checks": "A sample of 89 pairs was searched again, about twice as widely. Atoms with open d shells are the hardest to search, and there is one such atom in 39 of those pairs, and two in 14. Of the sample's 1845 distances, the second search was over 0.05 eV lower at 5 (at worst by 0.08 eV, for Mg–La at 2.2 Å, or 4% of its energy of 2.11 eV), and the first at 4 (at worst by 0.12 eV, for Br–Zr at 2 Å, or 7.1% of its energy of -1.67 eV). At 24 test geometries of 12 pairs, a much finer grid, exact integrals on the same density, and dropping fewer nearly dependent functions each moved r²SCAN's repulsion by at most 0.004 eV, and at most 0.7%.", "lab_check": "This sort of pair hasn't been checked against measurements, which we have only for pairs of noble gases. Pairs of noble gases missed our check against 26 curves of 14 pairs, which were fitted to the scattering of fast beams between 1954 and 1974, and mostly come from one review (Leonas, Sov. Phys. Usp. 15, 266 (1973)). At the middles of those curves, from 0.4 to 78 eV, r²SCAN's closest approach is off by a mean 5.4% (the mark was 5%, the signed mean is +3.7% and the worst 13%), CCSD(T)'s by 5.4% and the ZBL formula's by 9.7%. In its changes between pairs, of a mean 0.61 Å, r²SCAN is off by 21% (the mark was a third), with the right sign in 219 of the 222 over 0.1 Å.", "free_atoms_in_r²SCAN": {"P": {"spin": 3, "highest_filled_level_eV": -6.68}, "Se": {"spin": 2, "highest_filled_level_eV": -5.98}}, "energies_eV": [{"distance_Å": 0.2, "r²SCAN": 9614.9, "LDA": 9595.9, "PBE0": 9611.2, "ωB97M-V": 9615.4, "Hartree–Fock": 9625.9, "ZBL": 9397.8, "Kr–C": 9434.4, "Molière": 9140.4}, {"distance_Å": 0.25, "r²SCAN": 5970.9, "LDA": 5955.4, "PBE0": 5968.8, "ωB97M-V": 5972.7, "Hartree–Fock": 5983.4, "ZBL": 5827.0, "Kr–C": 5916.1, "Molière": 5840.4}, {"distance_Å": 0.3, "r²SCAN": 3868.0, "LDA": 3854.9, "PBE0": 3865.9, "ωB97M-V": 3868.9, "Hartree–Fock": 3876.6, "ZBL": 3821.8, "Kr–C": 3924.9, "Molière": 3983.5}, {"distance_Å": 0.35, "r²SCAN": 2625.7, "LDA": 2615.2, "PBE0": 2624.0, "ωB97M-V": 2626.9, "Hartree–Fock": 2632.2, "ZBL": 2613.1, "Kr–C": 2709.5, "Molière": 2844.5}, {"distance_Å": 0.4, "r²SCAN": 1863.5, "LDA": 1854.2, "PBE0": 1862.0, "ωB97M-V": 1864.5, "Hartree–Fock": 1869.5, "ZBL": 1845.8, "Kr–C": 1927.5, "Molière": 2099.3}, {"distance_Å": 0.45, "r²SCAN": 1373.3, "LDA": 1364.8, "PBE0": 1372.2, "ωB97M-V": 1374.3, "Hartree–Fock": 1379.9, "MP2": 1378.8, "CCSD(T)": 1379.0, "ZBL": 1338.5, "Kr–C": 1404.5, "Molière": 1587.1}, {"distance_Å": 0.5, "r²SCAN": 1031.5, "LDA": 1023.8, "PBE0": 1030.9, "ωB97M-V": 1032.6, "Hartree–Fock": 1039.4, "MP2": 1037.5, "CCSD(T)": 1037.8, "ZBL": 991.8, "Kr–C": 1043.7, "Molière": 1221.7}, {"distance_Å": 0.6, "r²SCAN": 577.0, "LDA": 571.9, "PBE0": 576.8, "ωB97M-V": 577.9, "Hartree–Fock": 581.7, "MP2": 579.5, "CCSD(T)": 580.0, "ZBL": 573.1, "Kr–C": 604.6, "Molière": 752.2}, {"distance_Å": 0.7, "r²SCAN": 335.1, "LDA": 331.1, "PBE0": 335.0, "ωB97M-V": 335.5, "Hartree–Fock": 338.9, "MP2": 336.2, "CCSD(T)": 336.5, "ZBL": 348.8, "Kr–C": 368.3, "Molière": 479.5}, {"distance_Å": 0.8, "r²SCAN": 207.6, "LDA": 204.3, "PBE0": 207.6, "ωB97M-V": 208.0, "Hartree–Fock": 211.2, "MP2": 208.2, "CCSD(T)": 208.6, "ZBL": 220.7, "Kr–C": 233.1, "Molière": 312.9}, {"distance_Å": 0.9, "r²SCAN": 134.9, "LDA": 132.1, "PBE0": 135.0, "ωB97M-V": 135.2, "Hartree–Fock": 138.4, "MP2": 135.4, "CCSD(T)": 135.8, "ZBL": 143.8, "Kr–C": 152.0, "Molière": 207.6}, {"distance_Å": 1.0, "r²SCAN": 89.47, "LDA": 86.96, "PBE0": 89.51, "ωB97M-V": 89.62, "Hartree–Fock": 92.91, "MP2": 89.89, "CCSD(T)": 90.28, "ZBL": 95.97, "Kr–C": 101.5, "Molière": 139.6}, {"distance_Å": 1.1, "r²SCAN": 58.79, "LDA": 56.5, "PBE0": 58.79, "ωB97M-V": 58.83, "Hartree–Fock": 62.11, "MP2": 59.09, "CCSD(T)": 59.5, "ZBL": 65.36, "Kr–C": 68.96, "Molière": 94.83}, {"distance_Å": 1.2, "r²SCAN": 37.35, "LDA": 35.26, "PBE0": 37.32, "ωB97M-V": 37.32, "Hartree–Fock": 40.49, "MP2": 37.55, "CCSD(T)": 37.95, "ZBL": 45.3, "Kr–C": 47.53, "Molière": 64.95}, {"distance_Å": 1.3, "r²SCAN": 22.45, "LDA": 20.58, "PBE0": 22.42, "ωB97M-V": 22.38, "Hartree–Fock": 25.39, "MP2": 22.59, "CCSD(T)": 22.97, "ZBL": 31.9, "Kr–C": 33.14, "Molière": 44.8}, {"distance_Å": 1.4, "r²SCAN": 12.32, "LDA": 10.65, "PBE0": 12.3, "ωB97M-V": 12.24, "Hartree–Fock": 15.11, "MP2": 12.46, "CCSD(T)": 12.8, "ZBL": 22.79, "Kr–C": 23.31, "Molière": 31.09}, {"distance_Å": 1.5, "r²SCAN": 5.624, "LDA": 4.116, "PBE0": 5.625, "ωB97M-V": 5.557, "Hartree–Fock": 8.298, "MP2": 5.774, "CCSD(T)": 6.078, "ZBL": 16.49, "Kr–C": 16.52, "Molière": 21.68}, {"distance_Å": 1.6, "r²SCAN": 1.329, "LDA": -0.06, "PBE0": 1.346, "ωB97M-V": 1.281, "Hartree–Fock": 3.943, "MP2": 1.499, "CCSD(T)": 1.764, "ZBL": 12.08, "Kr–C": 11.78, "Molière": 15.19}, {"distance_Å": 1.8, "r²SCAN": -2.843, "LDA": -4.098, "PBE0": -2.794, "ωB97M-V": -2.825, "Hartree–Fock": -0.223, "MP2": -2.624, "CCSD(T)": -2.432, "ZBL": 6.705, "Kr–C": 6.072, "Molière": 7.54}, {"distance_Å": 2.0, "r²SCAN": -3.903, "LDA": -5.116, "PBE0": -3.816, "ωB97M-V": -3.787, "Hartree–Fock": -1.269, "MP2": -3.617, "CCSD(T)": -3.539, "ZBL": 3.866, "Kr–C": 3.178, "Molière": 3.789}], "closest_approach": {"about": "The turning point of a head-on collision with that energy in the centre-of-mass frame, by interpolating each method's energies.", "values": [{"energy_eV": 1, "distance_Å": {"r²SCAN": 1.61, "LDA": 1.569, "PBE0": 1.611, "ωB97M-V": 1.609, "Hartree–Fock": 1.71, "MP2": 1.616, "CCSD(T)": 1.624, "ZBL": 2.544, "Kr–C": 2.365, "Molière": 2.395}, "formulas'_errors_in_%_of_r²SCAN's_distance": {"ZBL": 57.9, "Kr–C": 46.9, "Molière": 48.7}, "of_the_methods_but_Hartree–Fock": {"spread_in_%_of_r²SCAN's_distance": 3.4, "against_ZBL": "all stop the atoms closer together"}}, {"energy_eV": 3, "distance_Å": {"r²SCAN": 1.555, "LDA": 1.522, "PBE0": 1.555, "ωB97M-V": 1.553, "Hartree–Fock": 1.629, "MP2": 1.559, "CCSD(T)": 1.566, "ZBL": 2.096, "Kr–C": 2.018, "Molière": 2.069}, "formulas'_errors_in_%_of_r²SCAN's_distance": {"ZBL": 34.8, "Kr–C": 29.8, "Molière": 33.0}, "of_the_methods_but_Hartree–Fock": {"spread_in_%_of_r²SCAN's_distance": 2.8, "against_ZBL": "all stop the atoms closer together"}}, {"energy_eV": 10, "distance_Å": {"r²SCAN": 1.43, "LDA": 1.408, "PBE0": 1.43, "ωB97M-V": 1.429, "Hartree–Fock": 1.471, "MP2": 1.432, "CCSD(T)": 1.437, "ZBL": 1.663, "Kr–C": 1.649, "Molière": 1.719}, "formulas'_errors_in_%_of_r²SCAN's_distance": {"ZBL": 16.3, "Kr–C": 15.3, "Molière": 20.2}, "of_the_methods_but_Hartree–Fock": {"spread_in_%_of_r²SCAN's_distance": 2.0, "against_ZBL": "all stop the atoms closer together"}}, {"energy_eV": 30, "distance_Å": {"r²SCAN": 1.245, "LDA": 1.232, "PBE0": 1.244, "ωB97M-V": 1.244, "Hartree–Fock": 1.265, "MP2": 1.246, "CCSD(T)": 1.248, "ZBL": 1.318, "Kr–C": 1.328, "Molière": 1.41}, "formulas'_errors_in_%_of_r²SCAN's_distance": {"ZBL": 5.9, "Kr–C": 6.7, "Molière": 13.3}, "of_the_methods_but_Hartree–Fock": {"spread_in_%_of_r²SCAN's_distance": 1.3, "against_ZBL": "all stop the atoms closer together"}}, {"energy_eV": 100, "distance_Å": {"r²SCAN": 0.973, "LDA": 0.967, "PBE0": 0.973, "ωB97M-V": 0.973, "Hartree–Fock": 0.982, "MP2": 0.974, "CCSD(T)": 0.975, "ZBL": 0.99, "Kr–C": 1.004, "Molière": 1.086}, "formulas'_errors_in_%_of_r²SCAN's_distance": {"ZBL": 1.7, "Kr–C": 3.2, "Molière": 11.6}, "of_the_methods_but_Hartree–Fock": {"spread_in_%_of_r²SCAN's_distance": 0.9, "against_ZBL": "all stop the atoms closer together"}}, {"energy_eV": 300, "distance_Å": {"r²SCAN": 0.722, "LDA": 0.72, "PBE0": 0.722, "ωB97M-V": 0.722, "Hartree–Fock": 0.725, "MP2": 0.723, "CCSD(T)": 0.723, "ZBL": 0.732, "Kr–C": 0.744, "Molière": 0.81}, "formulas'_errors_in_%_of_r²SCAN's_distance": {"ZBL": 1.4, "Kr–C": 3.0, "Molière": 12.2}, "of_the_methods_but_Hartree–Fock": {"spread_in_%_of_r²SCAN's_distance": 0.5, "against_ZBL": "all stop the atoms closer together"}}, {"energy_eV": 1000, "distance_Å": {"r²SCAN": 0.505, "LDA": 0.504, "PBE0": 0.505, "ωB97M-V": 0.506, "Hartree–Fock": 0.507, "MP2": 0.506, "CCSD(T)": 0.506, "ZBL": 0.4986, "Kr–C": 0.507, "Molière": 0.54}, "formulas'_errors_in_%_of_r²SCAN's_distance": {"ZBL": -1.3, "Kr–C": 0.4, "Molière": 6.9}, "of_the_methods_but_Hartree–Fock": {"spread_in_%_of_r²SCAN's_distance": 0.5, "against_ZBL": "all stop the atoms farther apart"}}, {"energy_eV": 3000, "distance_Å": {"r²SCAN": 0.3321, "LDA": 0.3316, "PBE0": 0.332, "ωB97M-V": 0.3322, "Hartree–Fock": 0.3324, "ZBL": 0.3313, "Kr–C": 0.3358, "Molière": 0.3417}, "formulas'_errors_in_%_of_r²SCAN's_distance": {"ZBL": -0.2, "Kr–C": 1.1, "Molière": 2.9}, "of_the_methods_but_Hartree–Fock": {"spread_in_%_of_r²SCAN's_distance": 0.2, "against_ZBL": "all stop the atoms farther apart"}}]}, "momentum_transfer_cross_section": {"about": "The classical scattering integral of 1 − cos θ over the impact area, at that energy in the centre-of-mass frame, by our own quadrature. A calculated curve counts only where it's positive, so the pair's attraction is left out. The nuclear stopping is the energy that the moving atom loses to one at rest, integrated over the impact area, and so is that area times half its loss in a head-on collision. It's for the elements' mean masses, and leaves out electronic stopping.", "values": [{"energy_eV": 100, "area_Å²": {"r²SCAN": 3.58, "LDA": 3.53, "PBE0": 3.58, "ωB97M-V": 3.58, "Hartree–Fock": 3.65, "MP2": 3.58, "CCSD(T)": 3.59, "ZBL": 3.68, "Kr–C": 3.78, "Molière": 4.38}, "formulas'_errors_in_%_of_r²SCAN's_area": {"ZBL": 2.9, "Kr–C": 5.8, "Molière": 22.3}, "nuclear_stopping": {"P on Se": {"energy_in_the_laboratory_eV": 139, "eV_Å²": {"r²SCAN": 202.0, "ZBL": 207.0}}, "Se on P": {"energy_in_the_laboratory_eV": 355, "eV_Å²": {"r²SCAN": 514.0, "ZBL": 529.0}}}}, {"energy_eV": 300, "area_Å²": {"r²SCAN": 2.05, "LDA": 2.03, "PBE0": 2.05, "ωB97M-V": 2.05, "Hartree–Fock": 2.07, "MP2": 2.05, "CCSD(T)": 2.05, "ZBL": 2.08, "Kr–C": 2.15, "Molière": 2.55}, "formulas'_errors_in_%_of_r²SCAN's_area": {"ZBL": 1.8, "Kr–C": 5.2, "Molière": 24.6}, "nuclear_stopping": {"P on Se": {"energy_in_the_laboratory_eV": 418, "eV_Å²": {"r²SCAN": 346.0, "ZBL": 352.0}}, "Se on P": {"energy_in_the_laboratory_eV": 1065, "eV_Å²": {"r²SCAN": 882.0, "ZBL": 898.0}}}}, {"energy_eV": 1000, "area_Å²": {"r²SCAN": 1.02, "LDA": 1.02, "PBE0": 1.02, "ωB97M-V": 1.02, "Hartree–Fock": 1.03, "MP2": 1.03, "CCSD(T)": 1.03, "ZBL": 1.01, "Kr–C": 1.05, "Molière": 1.22}, "formulas'_errors_in_%_of_r²SCAN's_area": {"ZBL": -1.0, "Kr–C": 2.5, "Molière": 19.5}, "nuclear_stopping": {"P on Se": {"energy_in_the_laboratory_eV": 1392, "eV_Å²": {"r²SCAN": 577.0, "ZBL": 571.0}}, "Se on P": {"energy_in_the_laboratory_eV": 3550, "eV_Å²": {"r²SCAN": 1470.0, "ZBL": 1460.0}}}}, {"energy_eV": 3000, "area_Å²": {"r²SCAN": 0.479, "LDA": 0.477, "PBE0": 0.479, "ωB97M-V": 0.479, "Hartree–Fock": 0.48, "ZBL": 0.472, "Kr–C": 0.488, "Molière": 0.531}, "formulas'_errors_in_%_of_r²SCAN's_area": {"ZBL": -1.3, "Kr–C": 2.0, "Molière": 10.9}, "nuclear_stopping": {"P on Se": {"energy_in_the_laboratory_eV": 4177, "eV_Å²": {"r²SCAN": 809.0, "ZBL": 799.0}}, "Se on P": {"energy_in_the_laboratory_eV": 10649, "eV_Å²": {"r²SCAN": 2060.0, "ZBL": 2040.0}}}}]}, "electronic_states": {"about": "In r²SCAN. The screening is the energy as a share of the bare nuclei's repulsion. The spin is the excess of electrons with one spin over those with the other, or 2S. Where S² is well over S(S + 1), the determinant mixes several spin states, and its spin needn't be the true ground state's. Other methods' spins are given where their lowest configuration's differs. A dipole is positive if the second atom's end is. The next configuration's energy is over the lowest's, and is given only where one that was run lies within 1 eV. It has to differ in its numbers of σ, π, δ or φ electrons, or of doubly filled orbitals.", "values": [{"distance_Å": 0.2, "screening": 0.262, "electrons": "21 σ, 20 π, 8 δ", "spin": 1, "S²": 0.75, "highest_filled_level_eV": -4.31, "dipole_D": -0.12, "starts_tried": 9}, {"distance_Å": 0.25, "screening": 0.203, "electrons": "21 σ, 22 π, 6 δ", "spin": 5, "S²": 8.75, "highest_filled_level_eV": -3.59, "dipole_D": -0.29, "next_configuration_eV": 0.4, "starts_tried": 22}, {"distance_Å": 0.3, "screening": 0.158, "electrons": "21 σ, 24 π, 4 δ", "spin": 1, "S²": 0.75, "highest_filled_level_eV": -4.15, "dipole_D": -3.9, "spin_in_other_methods": {"Hartree–Fock": 5}, "next_configuration_eV": 0.05, "starts_tried": 21}, {"distance_Å": 0.35, "screening": 0.125, "electrons": "22 σ, 22 π, 5 δ", "spin": 3, "S²": 3.76, "highest_filled_level_eV": -3.93, "dipole_D": -0.9, "next_configuration_eV": 0.51, "starts_tried": 18}, {"distance_Å": 0.4, "screening": 0.101, "electrons": "22 σ, 22 π, 5 δ", "spin": 3, "S²": 3.76, "highest_filled_level_eV": -3.55, "dipole_D": -1.08, "starts_tried": 21}, {"distance_Å": 0.45, "screening": 0.0841, "electrons": "22 σ, 22 π, 5 δ", "spin": 3, "S²": 3.76, "highest_filled_level_eV": -3.34, "dipole_D": -1.1, "starts_tried": 21}, {"distance_Å": 0.5, "screening": 0.0702, "electrons": "22 σ, 22 π, 5 δ", "spin": 3, "S²": 3.75, "highest_filled_level_eV": -2.86, "dipole_D": -1.37, "next_configuration_eV": 0.7, "starts_tried": 23}, {"distance_Å": 0.6, "screening": 0.0471, "electrons": "23 σ, 22 π, 4 δ", "spin": 3, "S²": 3.75, "highest_filled_level_eV": -2.93, "dipole_D": 0.06, "next_configuration_eV": 0.33, "starts_tried": 22}, {"distance_Å": 0.7, "screening": 0.0319, "electrons": "24 σ, 21 π, 4 δ", "spin": 1, "S²": 0.8, "highest_filled_level_eV": -2.54, "dipole_D": 1.55, "next_configuration_eV": 0.43, "starts_tried": 17}, {"distance_Å": 0.8, "screening": 0.0226, "electrons": "24 σ, 21 π, 4 δ", "spin": 1, "S²": 0.77, "highest_filled_level_eV": -2.45, "dipole_D": 1.73, "next_configuration_eV": 0.92, "starts_tried": 14}, {"distance_Å": 0.9, "screening": 0.0165, "electrons": "24 σ, 21 π, 4 δ", "spin": 1, "S²": 0.77, "highest_filled_level_eV": -2.45, "dipole_D": 1.69, "starts_tried": 12}, {"distance_Å": 1.0, "screening": 0.0122, "electrons": "24 σ, 21 π, 4 δ", "spin": 1, "S²": 0.76, "highest_filled_level_eV": -2.48, "dipole_D": 1.51, "starts_tried": 11}, {"distance_Å": 1.1, "screening": 0.00881, "electrons": "24 σ, 21 π, 4 δ", "spin": 1, "S²": 0.76, "highest_filled_level_eV": -2.55, "dipole_D": 1.3, "starts_tried": 10}, {"distance_Å": 1.2, "screening": 0.0061, "electrons": "24 σ, 21 π, 4 δ", "spin": 1, "S²": 0.76, "highest_filled_level_eV": -2.67, "dipole_D": 1.13, "starts_tried": 11}, {"distance_Å": 1.3, "screening": 0.00397, "electrons": "24 σ, 21 π, 4 δ", "spin": 1, "S²": 0.76, "highest_filled_level_eV": -2.86, "dipole_D": 1.01, "starts_tried": 10}, {"distance_Å": 1.4, "screening": 0.00235, "electrons": "24 σ, 21 π, 4 δ", "spin": 1, "S²": 0.76, "highest_filled_level_eV": -3.1, "dipole_D": 0.9, "starts_tried": 10}, {"distance_Å": 1.5, "screening": 0.00115, "electrons": "24 σ, 21 π, 4 δ", "spin": 1, "S²": 0.76, "highest_filled_level_eV": -3.38, "dipole_D": 0.8, "starts_tried": 10}, {"distance_Å": 1.6, "screening": 0.00029, "electrons": "24 σ, 21 π, 4 δ", "spin": 1, "S²": 0.76, "highest_filled_level_eV": -3.67, "dipole_D": 0.67, "starts_tried": 10}, {"distance_Å": 1.8, "screening": -0.000697, "electrons": "24 σ, 21 π, 4 δ", "spin": 1, "S²": 0.76, "highest_filled_level_eV": -4.25, "dipole_D": 0.34, "starts_tried": 9}, {"distance_Å": 2.0, "screening": -0.00106, "electrons": "24 σ, 21 π, 4 δ", "spin": 1, "S²": 0.76, "highest_filled_level_eV": -4.78, "dipole_D": -0.06, "starts_tried": 21}]}, "convergence_with_the_basis": [{"distance_Å": 0.35, "r²SCAN_eV": {"double_zeta": 2651.9, "triple_zeta": 2625.7, "quadruple_zeta": 2623.3}, "triple_over_quadruple_in_%": 0.1}, {"distance_Å": 0.7, "r²SCAN_eV": {"double_zeta": 337.3, "triple_zeta": 335.1, "quadruple_zeta": 334.8}, "triple_over_quadruple_in_%": 0.1}, {"distance_Å": 1.2, "r²SCAN_eV": {"double_zeta": 37.63, "triple_zeta": 37.35, "quadruple_zeta": 37.28}, "triple_over_quadruple_in_%": 0.2}, {"distance_Å": 1.5, "r²SCAN_eV": {"double_zeta": 5.777, "triple_zeta": 5.624, "quadruple_zeta": 5.603}, "triple_over_quadruple_in_%": 0.4}], "against_VASP": {"about": "How close VASP's PAW files can come. These are other runs than those above: r²SCAN without spin and with Fermi smearing of 0.3 eV, for the pair and its atoms, so that both codes treat spin and occupations alike. The values are free energies. VASP had its PBE-made files, a cubic box of 11 Å and the stated cutoff. Its error is against PySCF with all electrons, and includes those of its frozen cores, its overlapping spheres, its cutoff and its box, and that of PySCF's basis. The box's reached 3.5% in tests with Cs, at 3 eV. VASP's error is given as a percentage only where the all-electron repulsion is over 3 eV. A null is a run that didn't converge or finish, as VASP's may not where its spheres overlap far.", "values": [{"distance_Å": 0.8, "all_electrons_eV": 205.9, "VASP_eV": {"P and Se at 400 eV": 194.0, "P_h and Se_sv_GW at 900 eV": 163.7}, "error_in_%": {"P and Se at 400 eV": -5.8, "P_h and Se_sv_GW at 900 eV": -20.5}}, {"distance_Å": 0.9, "all_electrons_eV": 133.3, "VASP_eV": {"P and Se at 400 eV": 139.3, "P_h and Se_sv_GW at 900 eV": 114.9}, "error_in_%": {"P and Se at 400 eV": 4.6, "P_h and Se_sv_GW at 900 eV": -13.8}}, {"distance_Å": 1.0, "all_electrons_eV": 87.8, "VASP_eV": {"P and Se at 400 eV": 96.52, "P_h and Se_sv_GW at 900 eV": 81.28}, "error_in_%": {"P and Se at 400 eV": 9.9, "P_h and Se_sv_GW at 900 eV": -7.4}}, {"distance_Å": 1.1, "all_electrons_eV": 57.11, "VASP_eV": {"P and Se at 400 eV": 63.4, "P_h and Se_sv_GW at 900 eV": 55.46}, "error_in_%": {"P and Se at 400 eV": 11.0, "P_h and Se_sv_GW at 900 eV": -2.9}}, {"distance_Å": 1.2, "all_electrons_eV": 35.66, "VASP_eV": {"P and Se at 400 eV": 39.0, "P_h and Se_sv_GW at 900 eV": 35.48}, "error_in_%": {"P and Se at 400 eV": 9.4, "P_h and Se_sv_GW at 900 eV": -0.5}}, {"distance_Å": 1.3, "all_electrons_eV": 20.74, "VASP_eV": {"P and Se at 400 eV": 22.13, "P_h and Se_sv_GW at 900 eV": 20.77}, "error_in_%": {"P and Se at 400 eV": 6.7, "P_h and Se_sv_GW at 900 eV": 0.2}}, {"distance_Å": 1.4, "all_electrons_eV": 10.61, "VASP_eV": {"P and Se at 400 eV": 11.02, "P_h and Se_sv_GW at 900 eV": 10.58}, "error_in_%": {"P and Se at 400 eV": 3.9, "P_h and Se_sv_GW at 900 eV": -0.2}}, {"distance_Å": 1.5, "all_electrons_eV": 3.9, "VASP_eV": {"P and Se at 400 eV": 3.951, "P_h and Se_sv_GW at 900 eV": 3.853}, "error_in_%": {"P and Se at 400 eV": 1.3, "P_h and Se_sv_GW at 900 eV": -1.2}}, {"distance_Å": 1.6, "all_electrons_eV": -0.402, "VASP_eV": {"P and Se at 400 eV": -0.451, "P_h and Se_sv_GW at 900 eV": -0.444}}, {"distance_Å": 1.8, "all_electrons_eV": -4.585, "VASP_eV": {"P and Se at 400 eV": -4.636, "P_h and Se_sv_GW at 900 eV": -4.613}}, {"distance_Å": 2.0, "all_electrons_eV": -5.653, "VASP_eV": {"P and Se at 400 eV": -5.683, "P_h and Se_sv_GW at 900 eV": -5.674}}]}, "run_times": ["a free atom's levels in PySCF, in r²SCAN and then Hartree–Fock, to choose its frozen core, 2 runs (1 atoms): 3 to 7 s each on 16 vCPUs (AMD EPYC).", "all-electron runs of a free atom in PySCF: a search of its configurations in r²SCAN, and then LDA, PBE0, ωB97M-V, Hartree–Fock, MP2 and CCSD(T), 2 runs (1 atoms): 6 to 25 s each on 16 vCPUs (AMD EPYC).", "all-electron runs of the pair at each distance in PySCF: a search of its configurations in r²SCAN, and then LDA, PBE0, ωB97M-V, Hartree–Fock, MP2 and CCSD(T) (2 atoms): 1,540 s on 32 vCPUs (AMD EPYC).", "a search of the pair's configurations, in all-electron Hartree–Fock in PySCF (2 atoms): 137 s on 16 vCPUs (AMD EPYC).", "all-electron r²SCAN single points without spin in PySCF, of the pair and its atoms (2 atoms): 71 s on 16 vCPUs (Intel Xeon)."]}